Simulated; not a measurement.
{"formula": "Li2AgPbF8", "space_group": "Cmmm", "property": "effective masses", "method": {"name": "r²SCAN without spin–orbit coupling or phonons, as the bare bands' conductivity masses, averaged over each edge's carriers at 300 K", "program": "The DFT code and BoltzTraP2 26.3.1"}, "notes": ["A carrier's mass is the harmonic mean over directions.", "The distance to the next band is the least at one k-point, among the states within 0.1 eV of the edge.", "Spin–orbit coupling on its heavy atoms can change the masses markedly.", "The moments are held in their order, which a real crystal may have lost at 300 K. Another order, even of nearly the same energy, can halve or double a heavy mass.", "Values are capped at 50 mₑ. A heavier mass is only rough, and the interpolation's noise can make it far too light.", "The remaining notes are on the crystal's structure and ground state.", "r²SCAN can choose the wrong magnetic order, or give one to a crystal that really has none."], "caution": "Some of these results are doubtful; see the notes after them.", "values": {"electron_mass_mₑ": "over 50", "electron_masses_by_direction_mₑ": {"along a": 27, "along c": "over 50", "along b": "over 50"}, "electron_density_of_states_mass_mₑ": 23, "effective_density_of_conduction_states_at_300_K_per_cm3": 2.8e+21, "distance_to_the_next_conduction_band_of_its_spin_eV": 0.91, "hole_mass_mₑ": 6.7, "hole_masses_by_direction_mₑ": {"along a": 2.3, "along c": "over 50", "along b": "over 50"}, "hole_density_of_states_mass_mₑ": 16, "effective_density_of_valence_states_at_300_K_per_cm3": 1.5e+21, "distance_to_the_next_valence_band_of_its_spin_eV": 0.15}, "structure": {"cell": {"a": 6.65, "b": 6.591, "c": 6.945}, "sites": [["Li", "4k", 0, 0, 0.2192], ["Ag", "2b", 0.5, 0, 0], ["Pb", "2c", 0.5, 0, 0.5], ["F", "4g", 0.1935, 0, 0], ["F", "4h", 0.1942, 0, 0.5], ["F", "8n", 0, 0.2908, 0.2715]], "relaxed_in": "r²SCAN", "starting_structure": "a calculated one from the Alexandria database"}, "ground_state": {"method": "r²SCAN", "program": "dft", "energy_above_hull_meV_per_atom": 57, "magnetic_order": "antiferromagnetic"}, "notes_on_the_results": {"notes": ["Electrons: 27.2 mₑ along a, 73 along c and 140 along b, with a harmonic mean of 52. Their density-of-states mass, with all bands and valleys, is 22.9 mₑ. At the edge's own wavevector, the next band of its spin lies 1.32 eV higher. Among the states within 0.1 eV of the edge, that vertical distance falls to about 0.91 eV.", "Holes: 2.32 mₑ along a, 93 along c and 210 along b, with a harmonic mean of 6.71. Their density-of-states mass, with all bands and valleys, is 15.6 mₑ. At the edge's own wavevector, the next band of its spin lies 0.24 eV lower. Among the states within 0.1 eV of the edge, that vertical distance falls to about 0.15 eV.", "The gap of these bands, 1.33 eV, is well under HSE06's, 3.05, so their edges may be other states than the real ones, or have other shapes.", "The magnetic cell is twice as large as the crystal's primitive cell. That folds the bands, so the next band can be the same one, brought from another wavevector.", "The remaining notes are on the crystal's structure and ground state.", "Without a U, the gap in r²SCAN of a compound with moments on an open d shell can be several times too narrow."], "on_the_method": {"known_error": "We have no test on magnets or on bands as narrow as its electrons' and holes', whose masses depend strongly on the functional, and whose real carriers often hop as small polarons."}}, "run_times": {"this_property": ["r²SCAN single point with band energies, 5 runs (24 atoms, 128 k-points, spin-polarised): from 27 s (bands at 2 k-points) to 85 s (bands at 320 k-points) on 16 vCPUs (Intel Xeon), summing to 4.7 min.", "BoltzTraP2, band interpolation and Boltzmann transport (24 atoms, 6 bands, 315 irreducible k-points): 4 s on 4 vCPUs (AMD EPYC).", "Together these used 75 vCPU-minutes."]}}